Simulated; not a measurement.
{"fragment": "BF3", "formula": "BF3", "face": "Rh(100)", "about": "Part of a network of reactions for the thermal atomic layer deposition of Rh on itself. The slab was cut from the crystal at rev-vdW-DF2's lattice (a = 3.811 Å), and is 7.6 Å thick, with its lowest 60% of atoms held. In rev-vdW-DF2 its surface energy is 14% above that of the lowest face that was tried, (111). In rev-vdW-DF2's tests of this slab with Cl, CO and an adatom, a finer k-mesh than the energies' moved an energy of adsorption by up to 0.01 eV (0.6%), a wider cell (where the site was the same) by 0.007 eV (0.4%), and more held layers by 0.02 eV (1.1%), where the percentages are of those energies' mean size.", "method": "Plane-wave PAW DFT. rev-vdW-DF2 made the structures and vibrations, from starts that learned potentials proposed, and r²SCAN+rVV10, optB88-vdW and RPBE are single points on those structures. optB88-vdW is close kin to rev-vdW-DF2, so their agreement shows little, and RPBE has no dispersion, so it binds large fragments too weakly. A star marks what is adsorbed. Each fragment is alone in its cell on a clean face, where a film that grows is crowded and rough. Energies are electronic, with no zero-point energy unless they say so. The slab is Rh80, with its lowest 48 atoms held, in a cell of 1.16 nm² by 25 Å, with a dipole correction. Its k-mesh is 2×2 shifted for structures and 3×3 for energies, which are extrapolated from a Gaussian smearing of 0.2 eV. Each energy had a search for lower electronic states. rev-vdW-DF2's also tested for a magnet, and the other methods have spin only where it found one. Free molecules and solids were relaxed in rev-vdW-DF2 too, in cells and meshes of their own, and each method has one cutoff for them and the slab. Atoms count as bonded within 1.22 times the sum of their covalent radii plus 0.1 Å, and hollows of different stacking aren't told apart. Wavenumbers are with the slab held still, so by the reduced mass the stretch of a bond to one of its atoms is too low, by up to about half where that atom is much the lighter.", "search": "The learned potential PET-MAD relaxed 112 starts, which were made by docking it at random sites. It then tried 64 changes to the lowest. Another learned potential relaxed 144 more starts. DFT relaxed 5 of the proposed structures.", "known_errors": ["Against 9 binding energies of H, O and small molecules on Ru, Rh and Ir, derived from measurements, the mean absolute error was 0.33 eV (29% of the mean size) in rev-vdW-DF2, 0.49 (43%) in r²SCAN+rVV10, 0.33 (29%) in optB88-vdW and 0.29 (25%) in RPBE. In rev-vdW-DF2, all of them were too strong. RPBE's error is mostly that of NH₃ and two alkanes, which it binds too weakly or not at all. In rev-vdW-DF2, 7 differences between them of over 0.2 eV (0.61 on average) were 25% off, and 100% had the right sign. So rev-vdW-DF2 missed our pass mark (0.2 eV and 25%, with differences under 50% off and 85% right in sign). Trends between faces are barely tested. No measured case had a halogen, a precursor or a large ligand, or was on Mo or a compound.", "A random 75 early fragments were searched again, about three times as hard and from another seed. In rev-vdW-DF2 that found a state over 0.1 eV lower (3% of a mean formation energy) in 6 of them, by at most 0.8 eV. The larger ones among them had had about 50 to 65 starts on PET-MAD, where later ones have 112."], "first_starts_that_became_something_else_on_PET-MAD": {"BF* + 2 F*": 1}, "adsorption_energy_eV": {"reaction": "BF3(g) → BF3*", "rev-vdW-DF2": -0.2, "r²SCAN+rVV10": -0.32, "optB88-vdW": -0.27, "RPBE": 0.1, "range": "0.42 eV, 189% of their mean size (0.12 eV without RPBE)", "signs": "differ, but only by RPBE's"}, "formation_energy_eV": {"reaction": "3 HF(g) + BH3(g) → BF3* + 3 H2(g)", "rev-vdW-DF2": -4.35, "r²SCAN+rVV10": -4.62, "optB88-vdW": -4.5, "RPBE": -3.7, "range": "0.92 eV, 21% of their mean size (0.27 eV without RPBE)", "signs": "agree"}, "desorption": {"about": "Whole, by detailed balance with an ideal gas, assuming that every collision sticks with no barrier, on 15 sites a nm². It may react sooner. The adsorbate's atoms vibrate harmonically on a rigid slab, with imaginary modes and those under 50 cm⁻¹ raised to that, which understates the entropy of what is loosely bound.", "°C": [200, 300, 400], "rev-vdW-DF2_zero_point_change_on_adsorbing_eV": 0.01, "free_energy_of_adsorption_at_10_Pa_eV": {"rev-vdW-DF2": [0.83, 1.03, 1.22], "r²SCAN+rVV10": [0.7, 0.9, 1.1], "optB88-vdW": [0.75, 0.95, 1.15]}, "log10_rate_constant_per_s": {"rev-vdW-DF2": [12.8, 13.0, 13.1], "r²SCAN+rVV10": [11.5, 11.9, 12.2], "optB88-vdW": [12.0, 12.3, 12.5], "range": [1.3, 1.1, 0.9]}, "unbound_at_this_structure_or_too_weakly_bound_for_a_rate_in": ["RPBE"]}, "in_rev-vdW-DF2": {"bonded": "no bond to the slab", "bonds_to_the_slab_Å": "none, and the nearest contact is 3.27 Å", "own_bonds_Å": {"F1–B2": 1.32, "B2–F3": 1.32, "B2–F4": 1.32}, "bader_charge_e": -0.07, "bader_charges_e": {"F1": -0.83, "B2": 2.44, "F3": -0.83, "F4": -0.83}, "work_function_eV": {"clean": 5.37, "with_it": 5.33}, "largest_move_of_a_slab_atom_Å": 0.0, "wavenumbers_cm-1": "15 17 18 45 50 52 453 453 609 847 1383 1386", "structure_Å": "F1 0.00 0.00 3.26; B2 -1.05 0.81 3.24; F3 -2.27 0.31 3.27; F4 -0.87 2.12 3.26"}, "run_times": ["a search for a fragment's poses with the learned potential PET-MAD (84 atoms): 576 s on 16 vCPUs (Intel Xeon).", "relaxations with a learned potential, and not DFT (84 atoms): 7 s on one shared H100.", "rev-vdW-DF2 relaxation of a slab, 6 runs (80 to 84 atoms): 67 to 469 s each on 16 vCPUs (Intel Xeon).", "rev-vdW-DF2 single point on a slab, with a search for lower electronic states, 3 runs (80 to 84 atoms): 36 to 700 s each on 16 vCPUs (AMD EPYC, Intel Xeon).", "r²SCAN+rVV10 single point on a slab, with a search for lower electronic states, 2 runs (80 to 84 atoms): 157 to 305 s each on 16 vCPUs (AMD EPYC).", "optB88-vdW single point on a slab, with a search for lower electronic states, 2 runs (80 to 84 atoms): 66 to 129 s each on 16 vCPUs (AMD EPYC, Intel Xeon).", "RPBE single point on a slab, with a search for lower electronic states, 2 runs (80 to 84 atoms): 78 to 153 s each on 16 vCPUs (Intel Xeon).", "rev-vdW-DF2 force constants of an adsorbate by finite differences in the DFT code (84 atoms): 431 s on 16 vCPUs (AMD EPYC)."]}